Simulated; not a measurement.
{"formula": "C11H14N2O4", "space_group": "P-1", "property": "refractive index and optical absorption", "method": {"name": "r²SCAN+rVV10 by independent particles, moved to HSE06's gap, without excitons, local fields, phonons or spin–orbit coupling", "program": "dft", "known_error": "In our tests on three crystals of molecules or rare-gas atoms the refractive index was 6 to 9% too high, partly because their relaxed cells are denser than the measured ones."}, "notes": ["Local fields, which are strong in a molecule or a molecular ion, would lower the index most along its bonds, and can halve the birefringence, though they hardly changed a carbonate's.", "The onsets rest on HSE06's gap, which is too narrow in such crystals, and leave out excitons, which lower a real edge and so take back much of that error, or reverse it. In our two tests, that gap lay 0.3 and 0.4 eV above the measured edge of absorption.", "Coordinates of k are in the reciprocal axes of the conventional cell."], "caution": "The crystal's structure or ground state is in some doubt; see the notes after the results.", "values": {"refractive_index_at_long_wavelengths": 1.8, "electronic_permittivity": 3.28, "refractive_index_at_589_nm": 1.9, "refractive_index_at_589_nm_by_polarisation": {"at 43° from c": 1.51, "at 41° from b": 1.92, "at 38° from a": 2.25}, "birefringence_at_long_wavelengths": 0.549, "birefringence_at_589_nm": 0.745, "abbe_number": 6.6, "onset_of_direct_absorption_at_1_per_μm_eV": 2.8, "onset_above_band_gap_eV": 0.03, "onset_of_direct_absorption_at_10_per_μm_eV": 2.81, "direct_absorption_at_589_nm_per_μm": 0, "efficiency_of_an_ideal_solar_cell_0.5_μm_thick_by_direct_absorption_percent": 5.7}, "structure": {"cell": {"a": 5.823, "b": 7.225, "c": 13.192, "alpha": 81.03, "beta": 80.21, "gamma": 87.07}, "sites": [["C", "2i", 0.0356, 0.2349, 0.3798], ["C", "2i", 0.0743, 0.5136, 0.805], ["C", "2i", 0.0843, 0.7035, 0.0345], ["C", "2i", 0.0951, 0.3527, 0.8764], ["C", "2i", 0.2138, 0.7479, 0.6441], ["C", "2i", 0.2449, 0.5681, 0.7187], ["C", "2i", 0.2643, 0.9149, 0.6955], ["C", "2i", 0.2993, 0.2387, 0.8635], ["C", "2i", 0.3792, 0.7506, 0.5406], ["C", "2i", 0.445, 0.4567, 0.7066], ["C", "2i", 0.4733, 0.2957, 0.7775], ["H", "2i", 0.0556, 0.1064, 0.4336], ["H", "2i", 0.0517, 0.8253, 0.9788], ["H", "2i", 0.0823, 0.3999, 0.1816], ["H", "2i", 0.0719, 0.3539, 0.4162], ["H", "2i", 0.1443, 0.9211, 0.7681], ["H", "2i", 0.1661, 0.2279, 0.3104], ["H", "2i", 0.2437, 0.0464, 0.6439], ["H", "2i", 0.3424, 0.8756, 0.4872], ["H", "2i", 0.3552, 0.6287, 0.5043], ["H", "2i", 0.4419, 0.902, 0.7126], ["H", "2i", 0.4654, 0.0202, 0.9082], ["H", "2i", 0.4139, 0.5096, 0.3571], ["H", "2i", 0.4391, 0.4049, 0.0676], ["H", "2i", 0.4381, 0.2458, 0.4507], ["O", "2i", 0.1667, 0.7618, 0.3161], ["O", "2i", 0.3162, 0.085, 0.9317], ["O", "2i", 0.2882, 0.9588, 0.1783], ["O", "2i", 0.4277, 0.686, 0.9323], ["N", "2i", 0.2791, 0.6125, 0.0214], ["N", "2i", 0.3148, 0.8131, 0.2407]], "relaxed_in": "r²SCAN+rVV10", "starting_structure": "a measured one from the Crystallography Open Database"}, "ground_state": {"method": "r²SCAN+rVV10", "program": "dft", "energy_above_hull_meV_per_atom": 328, "magnetic_order": "none"}, "notes_on_the_results": {"notes": ["Every transition is moved up by 0.79 eV, which makes the least direct gap 2.80 eV, as in HSE06. The band gap in HSE06 is 2.78 eV, and without phonons nothing is absorbed between the two.", "The transition across r²SCAN+rVV10's least direct gap, at a point near k = (0.53, 0.28, 0.39), is weak: its Kane energy 2|p|²/m is 0.26 eV, as a mean over polarisations. The first transition at that point whose mean Kane energy is 1 eV or more lies 0.98 eV higher. But absorption is strong just above that gap, so the transition across the least direct gap doesn't describe the edge.", "Some polarisation reaches 1 per μm at 2.80 eV, and each has done so by 3.57 eV. But they don't all reach it at once until 4.74 eV.", "Up to 10 eV, the mean ε₂, smoothed by 0.1 eV, has 7 peaks, of which the lowest in energy and the most prominent are 1.6 at 2.9 eV, 3.2 at 3.8 eV, 2.6 at 5.5 eV and 2.6 at 6.4 eV.", "The mean indices, the absorption, its onsets and the efficiency are from n and k averaged over the three principal polarisations, whose permittivities are the eigenvalues of the complex tensor. The electronic permittivity is the mean of those eigenvalues in the static limit, and so needn't be the mean index squared.", "Sunlight (AM1.5G) offers 3.3 mA/cm² above the band gap of 2.78 eV, of which a film 500 nm thick on a mirror, with no reflection at its front, absorbs 2.5. With only the radiative loss of a perfect absorber with that gap, a film's efficiency would be 5.7%.", "The remaining notes are on the crystal's structure and ground state.", "Its volume ends 6% smaller than in the measured structure from which it began. The calculation leaves out thermal and zero-point expansion.", "In our tests on crystals of molecules, so narrow a gap in r²SCAN+rVV10 was typically 25 to 40% narrower than HSE06's, which may itself be too narrow."]}, "run_times": {"this_property": ["HSE06 single point with band energies (62 atoms, 24 k-points, bands at 7 k-points): 37 s on 32 vCPUs (Intel Xeon).", "r²SCAN+rVV10 single point with independent-particle optics (62 atoms, 36 k-points, 18-point k-mesh for the optics, 231 bands, k·p interpolation between the k-points): 48 s on 16 vCPUs (Intel Xeon).", "r²SCAN+rVV10 single point with independent-particle optics (62 atoms, 36 k-points, 1 k-point for the optics, 78 empty bands): 20 s on 16 vCPUs (AMD EPYC).", "Together these used 38 vCPU-minutes."]}}